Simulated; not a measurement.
{"material": "amorphous SiO₂/largely crystalline HfO₂ with an oxide layer of Al, at 10.9×10¹⁴ cations/cm²", "family": "thinner and thicker dipole layers between amorphous silica and largely crystalline hafnia", "design": {"dopant": "Al", "codopant": null, "share": 50, "cations": 12}, "added_cations_1e14_per_cm2": {"Al": 10.88}, "method": "Learned potentials made this structure. NEP89 quenched the two films, and PET-MAD relaxed them, and then, with every mass set to 25 u, melted the middle of the stack at 5000 K, held it at 3200 K for 4.5 ps, cooled it to 1400 K in 9 ps and then to 100 K, and relaxed it. r²SCAN at 500 eV (PAW, Γ point, dipole correction) then relaxed it for up to 12 steps, towards 0.12 eV/Å. Atoms tagged 0 stayed where the potentials put them, and those tagged 2 moved as one body. The undoped stacks' and crystalline oxides' values were calculated beforehand in the DFT code, with the same PAW files. A threshold shift is the vacuum step of a blank, which is the same stack with a layer of HfO₂, less this stack's. The blank's layer has as many cations as this one. What HSE06 adds to the blank is taken from a blank with eight. No cell was tested for whether bonds still join the silica to the hafnia.", "check_against_measurements": "At this dose the method failed its check. With La, Al and Y, mean shifts from the blank were 0.37 V off, where predicting no shift gives 0.29, though the three came out in the measured order. From the stack with no layer, which wasn't the check's zero, they were 0.20 V off. The measured values were interpolated or scaled from other doses, and the other elements and quantities are unchecked at this one. Measured with Al alone, in other stacks: +40 mV for each 10¹⁴/cm² (Suarez-Segovia et al., IEEE Electron Device Letters), and +0.12 V for 0.56 nm of its oxide (Zheng et al., IEEE Transactions on Electron Devices, 2022).", "limits": "There is no silicon channel, gate metal or fixed charge, and the layer was put at the interface by hand. The potentials have no explicit long-range electrostatics. PET-MAD's energies favour large dipoles more than r²SCAN's do, so it probably exaggerates differences between layers. The slab's free faces can set its gap. The melt's height is fixed by an assumed volume for each oxide, which the added thickness mostly repeats.", "note": "This is one small glass. Its step scatters from glass to glass by 0.6 to 1.2 V, depending on the layer, so only the mean of many is a prediction. A state's shares are as the DFT code divides it among the atoms, and another division would give other shares.", "zero_of_the_shifts": "The blank only adds HfO₂ to HfO₂, which should shift nothing, yet its vacuum step lies 0.41 ± 0.05 V from that of the stack with no layer, for an unknown cause. So the zero of these shifts is unsure by about that much, and those from the blank were mostly more negative than the measured ones.", "threshold_shift_of_all_cells_V": {"mean": 0.295, "standard_error": 0.088, "cells": 125, "mean_from_the_stack_with_no_layer": 0.718}, "r2SCAN": {"vacuum_step_hafnia_less_silica_eV": -2.09, "slab_gap_eV": 3.14, "highest_filled_state_shares": {"O": 0.93, "Si": 0.0, "Hf": 0.04, "Al": 0.02}, "lowest_empty_state_shares": {"O": 0.42, "Si": 0.0, "Hf": 0.58, "Al": 0.0}, "threshold_shift_V": 0.621, "largest_force_left_eV_per_angstrom": 0.046, "dopants": {"Al": {"effective_coordination_number": 4.18, "oxygen_bond_angstrom": 1.801, "share_of_its_oxygens_on_Si": 0.44, "share_of_its_oxygens_on_Hf": 0.34}}, "Si_O_Si_bridges": 42, "oxygens_on_one_Si": 12, "O_O_bonds": 0}, "structure_from_the_learned_potentials": {"cell_angstrom": [10.5, 10.5, 30.0], "elements": "O O Si O O O O O O O Si O O O Si Si O O Si Si O O Si Si O O Si O Si Si O Si Si Si Si Si O Si Si O Si O Si O O O O O Si O O O O O O Si O O O O O O O Si O O Si O O O O O O Hf Hf Hf O O O Hf O O O O O Hf O O O Hf Hf Hf O O O Hf O O O O O Hf O O O O O O O Hf O O O O Hf O Hf O O Hf Hf O O O Hf O O O O O Hf O Hf Hf Hf Hf O Hf O O O Hf O Hf Al Al O Al O Al O O Al Al O O O O O Al Al O Al O O Al O O Al O O Al O O", "tags": "101000101101001011110110100000111000111111111010111100001000001000010111221122212111221111121222212112122121221211111212211122222221111211122221111111111111111111111111111111", "positions_angstrom": [[8.534, 8.755, 10.322], [10.096, 2.97, 6.379], [3.194, 1.052, 12.62], [10.276, 7.886, 8.502], [8.275, 9.634, 7.859], [0.673, 5.413, 7.621], [8.237, 4.979, 10.646], [6.567, 9.819, 5.714], [1.284, 6.34, 10.058], [9.152, 4.214, 13.37], [7.968, 6.648, 6.728], [3.727, 4.346, 16.971], [10.433, 0.871, 7.924], [6.603, 4.826, 8.72], [7.761, 8.699, 11.716], [10.237, 1.318, 6.369], [10.404, 6.99, 14.111], [8.99, 1.524, 13.871], [8.373, 0.033, 14.056], [1.562, 5.1, 11.078], [8.426, 7.992, 5.872], [3.756, 1.884, 11.364], [5.907, 4.184, 12.914], [3.906, 7.888, 8.278], [4.266, 7.38, 12.255], [9.047, 0.356, 5.745], [1.273, 0.52, 8.755], [5.052, 3.951, 6.898], [8.095, 9.594, 6.246], [8.754, 8.41, 8.811], [5.683, 4.26, 11.26], [5.155, 7.803, 11.022], [3.167, 2.646, 10.055], [2.573, 0.771, 6.215], [4.541, 2.48, 7.349], [5.128, 10.182, 6.379], [1.532, 1.052, 12.393], [8.511, 2.803, 12.928], [1.491, 10.082, 11.645], [8.445, 7.458, 12.594], [6.649, 5.162, 10.31], [6.196, 8.966, 11.581], [1.476, 6.356, 14.039], [2.778, 4.17, 10.49], [6.718, 5.526, 13.252], [2.347, 10.496, 7.65], [7.144, 9.241, 18.831], [4.578, 6.407, 8.129], [9.35, 3.802, 10.402], [0.252, 4.192, 11.045], [6.221, 6.708, 10.503], [8.854, 2.533, 11.311], [7.896, 7.128, 8.297], [5.435, 1.147, 7.061], [3.135, 2.264, 6.553], [9.962, 4.317, 7.341], [3.116, 9.857, 12.19], [4.354, 2.448, 8.956], [2.32, 7.533, 8.039], [6.473, 6.124, 6.371], [8.878, 5.3, 6.618], [1.109, 0.936, 5.534], [4.249, 8.37, 9.788], [0.96, 6.769, 8.515], [9.624, 3.639, 8.788], [4.681, 8.892, 7.264], [5.628, 5.337, 7.522], [1.849, 1.921, 9.408], [3.78, 10.468, 5.455], [4.008, 1.254, 13.94], [1.623, 5.509, 15.392], [1.208, 10.051, 10.043], [5.667, 5.686, 22.534], [6.922, 2.184, 24.116], [8.429, 3.737, 19.021], [5.739, 2.128, 20.394], [8.39, 5.688, 22.721], [5.668, 2.185, 22.534], [5.63, 0.435, 24.49], [3.199, 7.516, 19.31], [5.628, 7.441, 24.49], [9.783, 0.448, 20.908], [1.923, 8.999, 18.937], [7.069, 7.282, 20.284], [0.375, 3.937, 24.482], [9.506, 7.436, 23.009], [4.412, 9.167, 19.038], [9.822, 7.25, 20.551], [0.068, 7.155, 17.096], [3.099, 0.381, 18.78], [8.466, 0.437, 19.165], [6.924, 9.183, 24.116], [9.685, 2.128, 18.963], [3.142, 2.187, 22.73], [5.67, 9.181, 22.532], [9.505, 3.936, 23.008], [0.376, 0.436, 24.483], [8.066, 3.482, 16.9], [8.392, 9.185, 22.722], [7.003, 4.036, 20.394], [7.067, 2.148, 18.759], [4.254, 7.439, 23.02], [4.541, 0.441, 20.887], [8.072, 7.434, 24.539], [2.817, 3.936, 24.542], [4.559, 7.434, 20.934], [5.629, 3.939, 24.491], [1.942, 2.242, 18.662], [8.069, 3.936, 24.534], [1.667, 9.185, 24.115], [4.487, 3.939, 20.776], [0.375, 7.436, 24.483], [5.458, 10.348, 16.724], [1.842, 5.687, 18.647], [5.849, 5.705, 20.486], [5.688, 2.24, 15.872], [0.698, 2.153, 20.338], [0.418, 5.68, 22.526], [8.205, 5.646, 18.22], [1.668, 5.684, 24.114], [6.924, 5.686, 24.115], [1.86, 7.336, 20.821], [3.19, 7.273, 17.086], [4.428, 2.107, 18.862], [9.505, 0.437, 23.01], [3.14, 9.189, 22.73], [2.816, 0.437, 24.545], [3.141, 5.688, 22.728], [0.415, 2.184, 22.528], [8.071, 0.435, 24.537], [4.256, 0.437, 23.021], [1.834, 3.918, 20.566], [8.555, 7.63, 18.85], [0.623, 9.194, 20.409], [5.839, 9.237, 20.433], [4.256, 3.939, 23.018], [5.944, 5.152, 16.273], [3.231, 3.783, 18.9], [4.658, 5.878, 18.855], [0.417, 9.182, 22.528], [8.388, 2.185, 22.721], [1.669, 2.186, 24.114], [2.814, 7.436, 24.543], [0.77, 5.65, 20.477], [5.226, 0.522, 15.046], [6.846, 9.304, 17.0], [9.341, 9.29, 14.718], [4.151, 9.031, 16.497], [9.753, 4.154, 20.618], [8.39, 5.789, 13.553], [2.345, 7.685, 14.177], [1.765, 0.443, 20.464], [3.624, 8.501, 13.403], [4.771, 6.243, 17.066], [7.042, 0.464, 20.64], [6.892, 2.869, 13.102], [1.719, 5.608, 12.61], [4.663, 4.052, 13.929], [9.71, 9.324, 18.97], [9.46, 7.58, 15.801], [9.867, 8.435, 13.226], [6.876, 10.497, 14.546], [4.853, 3.801, 15.652], [2.952, 10.287, 16.977], [8.512, 9.907, 12.516], [7.082, 1.959, 16.916], [8.205, 8.17, 16.89], [8.458, 6.137, 15.31], [1.61, 6.352, 16.924], [5.558, 7.853, 16.857], [7.978, 0.439, 17.098], [7.677, 5.165, 16.51], [0.624, 8.921, 12.225], [4.392, 9.312, 14.723]]}, "structure_after_r2SCAN": {"cell_angstrom": [10.5, 10.5, 30.0], "elements": "O O Si O O O O O O O Si O O O Si Si O O Si Si O O Si Si O O Si O Si Si O Si Si Si Si Si O Si Si O Si O Si O O O O O Si O O O O O O Si O O O O O O O Si O O Si O O O O O O Hf Hf Hf O O O Hf O O O O O Hf O O O Hf Hf Hf O O O Hf O O O O O Hf O O O O O O O Hf O O O O Hf O Hf O O Hf Hf O O O Hf O O O O O Hf O Hf Hf Hf Hf O Hf O O O Hf O Hf Al Al O Al O Al O O Al Al O O O O O Al Al O Al O O Al O O Al O O Al O O", "tags": "101000101101001011110110100000111000111111111010111100001000001000010111221122212111221111121222212112122121221211111212211122222221111211122221111111111111111111111111111111", "positions_angstrom": [[8.497, 8.751, 10.317], [10.096, 2.97, 6.379], [3.101, 1.023, 12.583], [10.276, 7.886, 8.502], [8.275, 9.634, 7.859], [0.673, 5.413, 7.621], [8.226, 4.965, 10.657], [6.567, 9.819, 5.714], [1.253, 6.321, 10.055], [9.081, 4.168, 13.357], [7.968, 6.648, 6.728], [3.587, 4.278, 16.844], [10.433, 0.871, 7.924], [6.603, 4.826, 8.72], [7.696, 8.665, 11.689], [10.237, 1.318, 6.369], [10.315, 6.967, 14.058], [8.906, 1.481, 13.854], [8.289, -0.007, 14.042], [1.532, 5.068, 11.049], [8.426, 7.992, 5.872], [3.71, 1.855, 11.355], [5.839, 4.133, 12.846], [3.906, 7.888, 8.278], [4.206, 7.333, 12.225], [9.047, 0.356, 5.745], [1.273, 0.52, 8.755], [5.052, 3.951, 6.898], [8.095, 9.594, 6.246], [8.754, 8.41, 8.811], [5.651, 4.219, 11.196], [5.118, 7.777, 11.017], [3.159, 2.637, 10.041], [2.573, 0.771, 6.215], [4.541, 2.48, 7.349], [5.128, 10.182, 6.379], [1.448, 1.02, 12.343], [8.446, 2.761, 12.898], [1.421, 10.044, 11.613], [8.367, 7.417, 12.556], [6.641, 5.15, 10.302], [6.135, 8.952, 11.584], [1.377, 6.32, 13.99], [2.763, 4.16, 10.47], [6.651, 5.467, 13.201], [2.347, 10.496, 7.65], [6.955, 9.191, 18.704], [4.578, 6.407, 8.129], [9.33, 3.777, 10.396], [0.236, 4.14, 11.048], [6.211, 6.696, 10.519], [8.812, 2.505, 11.29], [7.896, 7.128, 8.297], [5.435, 1.147, 7.061], [3.135, 2.264, 6.553], [9.962, 4.317, 7.341], [3.041, 9.824, 12.152], [4.354, 2.448, 8.956], [2.32, 7.533, 8.039], [6.473, 6.124, 6.371], [8.878, 5.3, 6.618], [1.109, 0.936, 5.534], [4.236, 8.369, 9.786], [0.96, 6.769, 8.515], [9.624, 3.639, 8.788], [4.681, 8.892, 7.264], [5.628, 5.337, 7.522], [1.84, 1.914, 9.405], [3.78, 10.468, 5.455], [3.862, 1.24, 13.93], [1.477, 5.434, 15.322], [1.172, 10.022, 10.014], [5.443, 5.628, 22.384], [6.698, 2.126, 23.965], [8.233, 3.679, 18.9], [5.53, 2.071, 20.243], [8.166, 5.63, 22.57], [5.443, 2.126, 22.383], [5.406, 0.377, 24.34], [3.01, 7.459, 19.172], [5.404, 7.383, 24.339], [9.573, 0.397, 20.771], [1.74, 8.951, 18.815], [6.857, 7.237, 20.166], [0.151, 3.878, 24.332], [9.282, 7.378, 22.858], [4.23, 9.1, 18.875], [9.611, 7.189, 20.431], [-0.084, 7.092, 17.032], [2.892, 0.329, 18.632], [8.273, 0.378, 19.047], [6.7, 9.125, 23.965], [9.491, 2.073, 18.824], [2.918, 2.129, 22.579], [5.446, 9.123, 22.382], [9.28, 3.878, 22.857], [0.152, 0.378, 24.332], [7.929, 3.429, 16.777], [8.168, 9.127, 22.571], [6.795, 3.972, 20.263], [6.88, 2.092, 18.621], [4.03, 7.381, 22.87], [4.318, 0.379, 20.735], [7.847, 7.376, 24.388], [2.592, 3.878, 24.392], [4.343, 7.373, 20.792], [5.404, 3.88, 24.34], [1.742, 2.197, 18.51], [7.845, 3.878, 24.384], [1.442, 9.127, 23.965], [4.277, 3.888, 20.623], [0.15, 7.378, 24.332], [5.305, 10.321, 16.651], [1.686, 5.624, 18.528], [5.659, 5.649, 20.346], [5.572, 2.196, 15.763], [0.495, 2.112, 20.188], [0.194, 5.622, 22.376], [8.024, 5.589, 18.112], [1.444, 5.626, 23.964], [6.699, 5.628, 23.965], [1.655, 7.273, 20.68], [3.033, 7.219, 16.976], [4.234, 2.049, 18.718], [9.281, 0.379, 22.859], [2.915, 9.131, 22.579], [2.591, 0.379, 24.394], [2.916, 5.63, 22.578], [0.19, 2.126, 22.377], [7.847, 0.377, 24.387], [4.032, 0.379, 22.87], [1.63, 3.864, 20.429], [8.351, 7.576, 18.738], [0.427, 9.14, 20.27], [5.632, 9.18, 20.283], [4.032, 3.881, 22.868], [5.807, 5.101, 16.163], [3.037, 3.72, 18.754], [4.503, 5.838, 18.71], [0.192, 9.123, 22.377], [8.164, 2.127, 22.571], [1.444, 2.128, 23.964], [2.59, 7.378, 24.392], [0.569, 5.598, 20.34], [5.108, 0.478, 14.963], [6.691, 9.261, 16.866], [9.257, 9.25, 14.697], [4.012, 8.991, 16.403], [9.551, 4.083, 20.496], [8.319, 5.747, 13.485], [2.269, 7.631, 14.162], [1.549, 0.4, 20.319], [3.523, 8.45, 13.347], [4.629, 6.203, 16.93], [6.825, 0.413, 20.51], [6.822, 2.82, 13.055], [1.675, 5.584, 12.577], [4.567, 4.008, 13.823], [9.517, 9.264, 18.854], [9.334, 7.543, 15.731], [9.78, 8.42, 13.181], [6.779, 10.441, 14.497], [4.723, 3.742, 15.542], [2.771, 10.208, 16.845], [8.458, 9.86, 12.507], [6.966, 1.903, 16.783], [8.045, 8.118, 16.788], [8.35, 6.099, 15.237], [1.455, 6.301, 16.826], [5.41, 7.809, 16.726], [7.844, 0.383, 16.981], [7.538, 5.111, 16.395], [0.561, 8.884, 12.202], [4.298, 9.285, 14.637]]}, "run_times": ["melt and quench of 2 cells with the learned potential PET-MAD, 64 runs (174 atoms): 3,056 to 6,190 s each on 4 vCPUs (AMD EPYC).", "r²SCAN relaxation, 128 runs (174 atoms): 103 to 1,002 s each on 16 vCPUs (AMD EPYC, Intel Xeon).", "HSE06 single point, 4 runs (174 atoms): 357 to 930 s each on 16 vCPUs (AMD EPYC, Intel Xeon)."]}